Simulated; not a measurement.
{"material": "amorphous Ga₁O₁.₂₉N₀.₁₄ on Si", "family": "amorphous insulators on silicon, germanium and other cubic channels", "design": {"channel": "Si", "host": "Ga", "guest": null, "share": 0.3, "nitrogen": 0.1}, "what": "one periodic stack of amorphous Ga₁O₁.₂₉N₀.₁₄ and Si(001), with two interfaces", "formula": "Ga58N10O88Si88", "method": "A stack is periodic, with two abrupt interfaces on Si(001), and has no native oxide, interlayer, hydrogen or fixed charge. The insulator has just enough extra anions to take the electrons of the faces' cut bonds. The insulator was melted and quenched between the faces by the learned potential PET-MAD, with every mass set to 25 u, under restraints that keep the channel whole, its back bonds free of anions, the anions apart and the film unpolarised. Then r²SCAN relaxed it for up to about eight steps at one k-point, with the channel's inner planes held, and lined up the two sides by the potentials at their atoms. The insulator's edges are medians over 6 cells of the glass alone, which PET-MAD quenched and r²SCAN relaxed. They are from PBE0 with 1/ε∞ of exact exchange, in one snapshot of PET-MAD's zero-point and 300 K vibrations. The channel's edges are HSE06's at r²SCAN's lattice, with the valence edge raised as spin–orbit coupling raises r²SCAN's. The code is our DFT code, but for the channel's lattice and spin–orbit shift and the glass's ε∞, which are VASP's.", "check_against_measurements": {"summary": "This method failed its check, against internal photoemission from one group on 12 channels and photoemission from seven groups on silicon. Between channels, a change in the insulator's conduction edge over the channel's valence edge was 0.68 eV off (root mean square), where 0.5 was allowed and predicting no change gives 0.70. A change of insulator was 0.69 eV off for electrons, against 0.64, and 0.87 for holes, against 0.92. Without silica, both were about twice as far off as predicting no change. Against internal photoemission, the conduction edges of insulators other than silica lay 0.5 eV too low on silicon, on average, and 0.5 eV too high on germanium. Barriers for holes were 0.7 eV too high on average, and Al₂O₃'s and HfO₂'s on silicon 0.9 to 2.3 eV too high. Nine of the alloy channels weren't compared, SiGe among them. The channel's gap, which the barrier for electrons subtracts, is unchecked, as are the density, the permittivity and the bonds.", "properties": {}}, "caveats": ["The potential feels no long-range field, and it sets where the ions near the interface end up, and so the interface's dipole. Melting eight pairs again in r²SCAN moved their mean barriers by up to 0.7 eV, and the standard errors leave that out.", "A stack has a gap if r²SCAN gives it over 0.3 eV at its one k-point. The others are averaged in, and the mean is unsound if they are the majority.", "By our own rule, a cell is partly crystallised if its cations' strongest Bragg peak is over half a perfect crystal's. Glassy ones have 0.15 to 0.4 of it, and some lie between.", "The hybrid's gaps of these glasses can miss those of real films by about 2 eV either way. Silica's is 9.9 eV against a measured 8.9 (Afanas'ev and Stesmans, 2000)."], "this_stack": {"electron_barrier_ev": -0.486, "hole_barrier_ev": 3.657, "r2scan_gap_at_one_k_point_ev": 0.556}, "mean_of_all_stacks": {"electron_barrier_ev": null, "hole_barrier_ev": null, "percent_with_a_gap": 10.0}, "partly_crystallised": false, "strongest_bragg_peak_of_the_cations": 0.218, "mean_atom_of_the_channel_faces": {"bonds_to_insulator_anions": 2.062, "bonds_to_insulator_cations": 0.0, "bonds_along_the_face": 0.0, "share_with_under_four_bonds": 0.0}, "largest_force_left_ev_angstrom": 0.113, "quench_ps": 14.4, "structure_from_learned_potential": {"lattice_angstrom": [[10.88, 0.0, 0.0], [0.0, 10.88, 0.0], [0.0, 0.0, 32.409]], "sites_fractional": [["Si", 0.0526, 0.0185, 0.4252], ["Si", 0.2434, 0.2382, 0.4218], ["Si", 0.9826, 0.4695, 0.421], ["Si", 0.2751, 0.7762, 0.42], ["Si", 0.4814, 0.9807, 0.4205], ["Si", 0.7866, 0.2513, 0.4159], ["Si", 0.5162, 0.5663, 0.4381], ["Si", 0.7332, 0.7524, 0.424], ["Si", 0.1271, 0.3704, 0.3788], ["Si", 0.377, 0.1254, 0.3792], ["Si", 0.1373, 0.8796, 0.3771], ["Si", 0.3827, 0.6251, 0.3824], ["Si", 0.6392, 0.3674, 0.3806], ["Si", 0.8968, 0.1089, 0.3805], ["Si", 0.625, 0.8781, 0.378], ["Si", 0.8768, 0.6296, 0.3839], ["Si", 0.0022, 0.2478, 0.3361], ["Si", 0.2552, 0.005, 0.3347], ["Si", 0.0008, 0.7517, 0.3384], ["Si", 0.2527, 0.5006, 0.3384], ["Si", 0.5006, 0.2528, 0.3379], ["Si", 0.7543, 0.001, 0.3373], ["Si", 0.5018, 0.7497, 0.3366], ["Si", 0.7536, 0.5063, 0.3381], ["Si", 0.125, 0.125, 0.2937], ["Si", 0.375, 0.375, 0.2937], ["Si", 0.125, 0.625, 0.2937], ["Si", 0.375, 0.875, 0.2937], ["Si", 0.625, 0.125, 0.2937], ["Si", 0.875, 0.375, 0.2937], ["Si", 0.625, 0.625, 0.2937], ["Si", 0.875, 0.875, 0.2937], ["Si", 0.0, 0.0, 0.2518], ["Si", 0.25, 0.25, 0.2518], ["Si", 0.0, 0.5, 0.2518], ["Si", 0.25, 0.75, 0.2518], ["Si", 0.5, 0.0, 0.2518], ["Si", 0.75, 0.25, 0.2518], ["Si", 0.5, 0.5, 0.2518], ["Si", 0.75, 0.75, 0.2518], ["Si", 0.125, 0.375, 0.2098], ["Si", 0.375, 0.125, 0.2098], ["Si", 0.125, 0.875, 0.2098], ["Si", 0.375, 0.625, 0.2098], ["Si", 0.625, 0.375, 0.2098], ["Si", 0.875, 0.125, 0.2098], ["Si", 0.625, 0.875, 0.2098], ["Si", 0.875, 0.625, 0.2098], ["Si", 0.0, 0.25, 0.1678], ["Si", 0.25, 0.0, 0.1678], ["Si", 0.0, 0.75, 0.1678], ["Si", 0.25, 0.5, 0.1678], ["Si", 0.5, 0.25, 0.1678], ["Si", 0.75, 0.0, 0.1678], ["Si", 0.5, 0.75, 0.1678], ["Si", 0.75, 0.5, 0.1678], ["Si", 0.125, 0.125, 0.1259], ["Si", 0.375, 0.375, 0.1259], ["Si", 0.125, 0.625, 0.1259], ["Si", 0.375, 0.875, 0.1259], ["Si", 0.625, 0.125, 0.1259], ["Si", 0.875, 0.375, 0.1259], ["Si", 0.625, 0.625, 0.1259], ["Si", 0.875, 0.875, 0.1259], ["Si", 0.9962, 0.9987, 0.0829], ["Si", 0.2506, 0.2517, 0.0839], ["Si", 0.0023, 0.4958, 0.0854], ["Si", 0.2502, 0.7549, 0.083], ["Si", 0.4969, 1.0, 0.0849], ["Si", 0.745, 0.2538, 0.0818], ["Si", 0.4991, 0.4976, 0.0822], ["Si", 0.7524, 0.7472, 0.084], ["Si", 0.1256, 0.3772, 0.0419], ["Si", 0.3702, 0.1204, 0.0429], ["Si", 0.1197, 0.8735, 0.0395], ["Si", 0.379, 0.6315, 0.0416], ["Si", 0.6166, 0.3721, 0.0363], ["Si", 0.8636, 0.1188, 0.0409], ["Si", 0.6187, 0.8704, 0.045], ["Si", 0.8721, 0.6095, 0.044], ["Si", 0.0132, 0.2274, 0.0046], ["Si", 0.2269, 0.0212, 0.9984], ["Si", 0.0038, 0.7243, 0.0025], ["Si", 0.2263, 0.5346, 0.0026], ["Si", 0.5037, 0.2177, 0.9966], ["Si", 0.7096, 0.0103, 0.0001], ["Si", 0.5293, 0.7307, 0.9977], ["Si", 0.7329, 0.5156, 0.9958], ["O", 0.3862, 0.8054, 0.5461], ["O", 0.1311, 0.8552, 0.5431], ["O", 0.2056, 0.7281, 0.4614], ["O", 0.5642, 0.312, 0.5088], ["Ga", 0.1939, 0.8308, 0.8062], ["Ga", 0.0127, 0.2127, 0.9121], ["O", 0.034, 0.8171, 0.6937], ["O", 0.7947, 0.8257, 0.4623], ["O", 0.175, 0.5269, 0.8802], ["O", 0.0818, 0.1921, 0.6633], ["O", 0.8864, 0.2806, 0.8802], ["N", 0.2964, 0.5021, 0.9572], ["Ga", 0.2781, 0.6134, 0.9151], ["O", 0.0614, 0.053, 0.894], ["O", 0.7346, 0.9379, 0.9543], ["O", 0.3082, 0.596, 0.5582], ["O", 0.4238, 0.8611, 0.7089], ["N", 0.8086, 0.097, 0.6193], ["Ga", 0.227, 0.4575, 0.5746], ["O", 0.7289, 0.2226, 0.4629], ["O", 0.2831, 0.8026, 0.6269], ["Ga", 0.7693, 0.6443, 0.745], ["O", 0.3279, 0.3403, 0.5482], ["O", 0.8649, 0.8893, 0.555], ["Ga", 0.665, 0.3954, 0.8049], ["O", 0.9842, 0.2904, 0.7461], ["Ga", 0.745, 0.8778, 0.5117], ["O", 0.6239, 0.6661, 0.4461], ["N", 0.5526, 0.9311, 0.8764], ["O", 0.3404, 0.7364, 0.8877], ["Ga", 0.2445, 0.748, 0.5723], ["Ga", 0.5529, 0.5071, 0.7158], ["O", 0.473, 0.6239, 0.7474], ["O", 0.0807, 0.4302, 0.8193], ["Ga", 0.8099, 0.4729, 0.6721], ["O", 0.2857, 0.0122, 0.6728], ["Ga", 0.7381, 0.5185, 0.5737], ["Ga", 0.104, 0.0126, 0.5614], ["N", 0.8123, 0.0268, 0.8525], ["O", 0.7866, 0.816, 0.7541], ["N", 0.5968, 0.102, 0.9793], ["O", 0.3433, 0.4965, 0.8033], ["Ga", 0.5507, 0.1627, 0.7653], ["O", 0.6731, 0.4421, 0.8629], ["Ga", 0.9699, 0.5174, 0.5136], ["O", 0.5823, 0.2342, 0.8204], ["Ga", 0.7617, 0.7619, 0.9519], ["Ga", 0.9753, 0.3117, 0.8034], ["O", 0.6583, 0.9349, 0.6818], ["O", 0.885, 0.5555, 0.8716], ["Ga", 0.8419, 0.1993, 0.7314], ["Ga", 0.721, 0.8855, 0.8596], ["Ga", 0.4814, 0.6581, 0.5381], ["O", 0.2476, 0.0783, 0.5813], ["Ga", 0.4912, 0.2534, 0.8715], ["O", 0.8059, 0.2879, 0.8026], ["N", 0.6629, 0.6535, 0.9854], ["Ga", 0.3346, 0.7313, 0.7339], ["O", 0.4416, 0.1667, 0.719], ["O", 0.9789, 0.6895, 0.5137], ["Ga", 0.8489, 0.0627, 0.5628], ["Ga", 0.2697, 0.4887, 0.6778], ["O", 0.3825, 0.3803, 0.8802], ["O", 0.0809, 0.7056, 0.6044], ["O", 0.5958, 0.2015, 0.6411], ["Ga", 0.4609, 0.2594, 0.6699], ["Ga", 0.2152, 0.1196, 0.6365], ["O", 0.1199, 0.1265, 0.9936], ["Ga", 0.2487, 0.4117, 0.8422], ["Ga", 0.309, 0.3512, 0.9326], ["O", 0.8625, 0.6298, 0.589], ["O", 0.1836, 0.1067, 0.7451], ["O", 0.7062, 0.1062, 0.7509], ["Ga", 0.9937, 0.5253, 0.6135], ["Ga", 0.6008, 0.1424, 0.4986], ["O", 0.9709, 0.5412, 0.6718], ["O", 0.8068, 0.763, 0.8325], ["O", 0.9582, 0.2703, 0.9607], ["O", 0.0457, 0.4877, 0.4658], ["O", 0.1836, 0.2504, 0.9115], ["Ga", 0.4085, 0.3792, 0.4981], ["O", 0.2463, 0.3597, 0.7201], ["Ga", 0.0805, 0.8026, 0.4872], ["Ga", 0.3435, 0.0102, 0.7297], ["O", 0.0215, 0.947, 0.4681], ["O", 0.784, 0.4583, 0.9529], ["Ga", 0.2336, 0.0815, 0.9053], ["Ga", 0.9552, 0.7529, 0.5664], ["O", 0.6977, 0.7435, 0.8997], ["Ga", 0.3741, 0.1921, 0.572], ["Ga", 0.7576, 0.2627, 0.6321], ["Ga", 0.7628, 0.954, 0.7232], ["O", 0.2742, 0.9963, 0.9515], ["O", 0.5402, 0.0325, 0.4627], ["O", 0.065, 0.9739, 0.6228], ["O", 0.5388, 0.3713, 0.7581], ["Ga", 0.4025, 0.8942, 0.6532], ["O", 0.8631, 0.3765, 0.433], ["O", 0.6078, 0.8107, 0.5347], ["O", 0.3446, 0.7619, 0.7945], ["O", 0.0573, 0.4701, 0.5613], ["O", 0.4417, 0.4308, 0.6793], ["O", 0.9266, 0.7657, 0.9621], ["O", 0.3465, 0.2325, 0.6286], ["Ga", 0.0593, 0.9549, 0.7338], ["O", 0.435, 0.0406, 0.7842], ["O", 0.2105, 0.8813, 0.7489], ["N", 0.809, 0.4167, 0.6156], ["O", 0.5964, 0.4343, 0.4306], ["O", 0.4845, 0.0957, 0.5443], ["O", 0.5791, 0.5553, 0.5666], ["N", 0.9184, 0.0425, 0.7118], ["N", 0.2224, 0.63, 0.706], ["O", 0.9451, 0.6403, 0.7558], ["Ga", 0.9502, 0.0677, 0.6539], ["Ga", 0.1222, 0.8225, 0.6457], ["O", 0.7937, 0.3002, 0.6891], ["Ga", 0.3602, 0.371, 0.764], ["O", 0.1188, 0.6343, 0.9884], ["O", 0.3176, 0.3071, 0.4588], ["O", 0.0541, 0.1684, 0.8214], ["Ga", 0.6494, 0.0325, 0.6382], ["O", 0.0708, 0.7242, 0.8253], ["O", 0.0142, 0.9285, 0.7931], ["O", 0.9953, 0.1291, 0.5507], ["Ga", 0.4257, 0.9904, 0.8397], ["Ga", 0.2104, 0.125, 0.8025], ["Ga", 0.4991, 0.9272, 0.5556], ["O", 0.5503, 0.6674, 0.8473], ["O", 0.3807, 0.1191, 0.8762], ["O", 0.1433, 0.1343, 0.4388], ["O", 0.4283, 0.2582, 0.9555], ["O", 0.8015, 0.4681, 0.5187], ["O", 0.2946, 0.2702, 0.8066], ["N", 0.7012, 0.5689, 0.7002], ["Ga", 0.7214, 0.6185, 0.8494], ["Ga", 0.7512, 0.1851, 0.8516], ["O", 0.4563, 0.5451, 0.4857], ["O", 0.1828, 0.4592, 0.6297], ["O", 0.6344, 0.1928, 0.8963], ["Ga", 0.6006, 0.041, 0.924], ["Ga", 0.5072, 0.7668, 0.8971], ["Ga", 0.9774, 0.027, 0.8423], ["Ga", 0.447, 0.6321, 0.8052], ["Ga", 0.9248, 0.7782, 0.7926], ["Ga", 0.8086, 0.4237, 0.8994], ["O", 0.3814, 0.875, 0.435], ["O", 0.7197, 0.0475, 0.526], ["O", 0.484, 0.7909, 0.9547], ["O", 0.5139, 0.9496, 0.6141], ["Ga", 0.0385, 0.5733, 0.8494], ["O", 0.7129, 0.5563, 0.7923], ["Ga", 0.7027, 0.3857, 0.4811], ["Ga", 0.0516, 0.646, 0.7101], ["Ga", 0.1214, 0.2465, 0.7164], ["O", 0.2438, 0.9781, 0.8336]]}, "structure_after_r2scan": {"lattice_angstrom": [[10.88, 0.0, 0.0], [0.0, 10.88, 0.0], [0.0, 0.0, 32.409]], "sites_fractional": [["Si", 0.0514, 0.0186, 0.4228], ["Si", 0.2416, 0.2378, 0.4196], ["Si", 0.982, 0.4713, 0.4197], ["Si", 0.2737, 0.7776, 0.4184], ["Si", 0.4802, 0.981, 0.4182], ["Si", 0.7851, 0.2538, 0.4144], ["Si", 0.5121, 0.5662, 0.4349], ["Si", 0.7306, 0.7521, 0.4217], ["Si", 0.1261, 0.3722, 0.3779], ["Si", 0.3761, 0.1261, 0.3778], ["Si", 0.1361, 0.8793, 0.3756], ["Si", 0.3796, 0.6261, 0.3806], ["Si", 0.6378, 0.3664, 0.3788], ["Si", 0.8953, 0.109, 0.3799], ["Si", 0.624, 0.8786, 0.3765], ["Si", 0.8759, 0.6303, 0.3832], ["Si", 0.0017, 0.2482, 0.3356], ["Si", 0.2549, 0.0049, 0.3338], ["Si", 0.9999, 0.7514, 0.3376], ["Si", 0.2519, 0.5001, 0.3373], ["Si", 0.4999, 0.2526, 0.3369], ["Si", 0.754, 0.0013, 0.3364], ["Si", 0.5011, 0.7497, 0.3356], ["Si", 0.7527, 0.5058, 0.3376], ["Si", 0.125, 0.125, 0.2937], ["Si", 0.375, 0.375, 0.2937], ["Si", 0.125, 0.625, 0.2937], ["Si", 0.375, 0.875, 0.2937], ["Si", 0.625, 0.125, 0.2937], ["Si", 0.875, 0.375, 0.2937], ["Si", 0.625, 0.625, 0.2937], ["Si", 0.875, 0.875, 0.2937], ["Si", 0.0, 0.0, 0.2518], ["Si", 0.25, 0.25, 0.2518], ["Si", 0.0, 0.5, 0.2518], ["Si", 0.25, 0.75, 0.2518], ["Si", 0.5, 0.0, 0.2518], ["Si", 0.75, 0.25, 0.2518], ["Si", 0.5, 0.5, 0.2518], ["Si", 0.75, 0.75, 0.2518], ["Si", 0.125, 0.375, 0.2098], ["Si", 0.375, 0.125, 0.2098], ["Si", 0.125, 0.875, 0.2098], ["Si", 0.375, 0.625, 0.2098], ["Si", 0.625, 0.375, 0.2098], ["Si", 0.875, 0.125, 0.2098], ["Si", 0.625, 0.875, 0.2098], ["Si", 0.875, 0.625, 0.2098], ["Si", 0.0, 0.25, 0.1678], ["Si", 0.25, 0.0, 0.1678], ["Si", 0.0, 0.75, 0.1678], ["Si", 0.25, 0.5, 0.1678], ["Si", 0.5, 0.25, 0.1678], ["Si", 0.75, 0.0, 0.1678], ["Si", 0.5, 0.75, 0.1678], ["Si", 0.75, 0.5, 0.1678], ["Si", 0.125, 0.125, 0.1259], ["Si", 0.375, 0.375, 0.1259], ["Si", 0.125, 0.625, 0.1259], ["Si", 0.375, 0.875, 0.1259], ["Si", 0.625, 0.125, 0.1259], ["Si", 0.875, 0.375, 0.1259], ["Si", 0.625, 0.625, 0.1259], ["Si", 0.875, 0.875, 0.1259], ["Si", 0.9965, 0.9985, 0.0826], ["Si", 0.25, 0.2517, 0.0835], ["Si", 0.0019, 0.4966, 0.0849], ["Si", 0.2498, 0.755, 0.0827], ["Si", 0.4972, 0.0003, 0.0846], ["Si", 0.7448, 0.2533, 0.0814], ["Si", 0.4989, 0.4974, 0.082], ["Si", 0.752, 0.7471, 0.0838], ["Si", 0.1253, 0.3774, 0.0409], ["Si", 0.3693, 0.1202, 0.0421], ["Si", 0.1184, 0.8728, 0.0386], ["Si", 0.3783, 0.6312, 0.0412], ["Si", 0.6156, 0.3717, 0.0353], ["Si", 0.8636, 0.1182, 0.0403], ["Si", 0.6182, 0.8702, 0.044], ["Si", 0.8722, 0.6106, 0.043], ["Si", 0.0128, 0.2273, 0.004], ["Si", 0.225, 0.0214, 0.9982], ["Si", 0.0045, 0.7234, 0.0009], ["Si", 0.2265, 0.535, 0.0018], ["Si", 0.5021, 0.2174, 0.9959], ["Si", 0.7101, 0.0097, 0.9992], ["Si", 0.5273, 0.7313, 0.9972], ["Si", 0.7325, 0.5165, 0.9957], ["O", 0.3797, 0.8103, 0.543], ["O", 0.1276, 0.8599, 0.541], ["O", 0.2025, 0.7301, 0.4595], ["O", 0.5584, 0.3151, 0.5057], ["Ga", 0.1879, 0.8292, 0.8048], ["Ga", 0.0113, 0.2134, 0.9123], ["O", 0.0286, 0.8175, 0.6921], ["O", 0.7898, 0.8278, 0.4599], ["O", 0.1739, 0.5303, 0.8792], ["O", 0.0771, 0.1931, 0.6624], ["O", 0.8844, 0.2803, 0.8799], ["N", 0.2981, 0.5025, 0.9563], ["Ga", 0.2749, 0.6158, 0.9153], ["O", 0.0614, 0.0556, 0.893], ["O", 0.7337, 0.9366, 0.9532], ["O", 0.3036, 0.6003, 0.5551], ["O", 0.418, 0.8605, 0.7075], ["N", 0.8024, 0.0964, 0.6176], ["Ga", 0.2257, 0.4607, 0.5727], ["O", 0.7264, 0.2272, 0.4612], ["O", 0.2782, 0.807, 0.6244], ["Ga", 0.765, 0.6418, 0.7444], ["O", 0.3236, 0.3434, 0.5457], ["O", 0.8543, 0.8896, 0.5529], ["Ga", 0.6607, 0.3938, 0.8052], ["O", 0.9782, 0.2912, 0.7455], ["Ga", 0.7384, 0.8835, 0.5087], ["O", 0.621, 0.6647, 0.4427], ["N", 0.5493, 0.9305, 0.8759], ["O", 0.3385, 0.7346, 0.8858], ["Ga", 0.2404, 0.7523, 0.5703], ["Ga", 0.5486, 0.5059, 0.7159], ["O", 0.4687, 0.6246, 0.7466], ["O", 0.0766, 0.4293, 0.819], ["Ga", 0.8048, 0.4726, 0.6692], ["O", 0.2837, 0.0147, 0.6709], ["Ga", 0.7321, 0.5199, 0.5722], ["Ga", 0.0985, 0.0158, 0.5617], ["N", 0.8096, 0.0248, 0.8511], ["O", 0.7817, 0.8138, 0.7525], ["N", 0.5985, 0.1033, 0.9785], ["O", 0.3373, 0.4967, 0.8028], ["Ga", 0.5453, 0.1599, 0.7653], ["O", 0.6715, 0.4427, 0.8627], ["Ga", 0.9671, 0.5204, 0.5126], ["O", 0.5745, 0.2347, 0.8193], ["Ga", 0.7611, 0.7608, 0.952], ["Ga", 0.9699, 0.3115, 0.8033], ["O", 0.6567, 0.9281, 0.6797], ["O", 0.8824, 0.5546, 0.8706], ["Ga", 0.8377, 0.1992, 0.73], ["Ga", 0.7187, 0.8844, 0.8604], ["Ga", 0.4749, 0.6644, 0.5348], ["O", 0.2403, 0.0869, 0.5804], ["Ga", 0.4865, 0.2493, 0.8711], ["O", 0.8009, 0.2859, 0.8028], ["N", 0.6597, 0.6528, 0.9843], ["Ga", 0.3296, 0.7311, 0.7329], ["O", 0.4368, 0.1656, 0.7184], ["O", 0.9759, 0.6924, 0.5119], ["Ga", 0.8422, 0.0638, 0.5614], ["Ga", 0.2683, 0.4888, 0.6769], ["O", 0.38, 0.3777, 0.8792], ["O", 0.075, 0.7099, 0.6022], ["O", 0.5892, 0.1968, 0.6416], ["Ga", 0.4564, 0.2607, 0.6702], ["Ga", 0.2139, 0.1269, 0.6362], ["O", 0.1197, 0.1279, 0.9902], ["Ga", 0.2455, 0.4109, 0.8423], ["Ga", 0.3092, 0.3516, 0.9325], ["O", 0.8618, 0.6258, 0.5861], ["O", 0.1779, 0.1064, 0.7439], ["O", 0.6999, 0.1066, 0.7483], ["Ga", 0.0033, 0.5381, 0.6122], ["Ga", 0.5941, 0.1451, 0.4968], ["O", 0.9644, 0.5455, 0.6688], ["O", 0.7999, 0.763, 0.8309], ["O", 0.9551, 0.2713, 0.9603], ["O", 0.0433, 0.4897, 0.4647], ["O", 0.1817, 0.2532, 0.9107], ["Ga", 0.4025, 0.383, 0.496], ["O", 0.2427, 0.3612, 0.7188], ["Ga", 0.0791, 0.8056, 0.4862], ["Ga", 0.3384, 0.0092, 0.7291], ["O", 0.0176, 0.9464, 0.4652], ["O", 0.7834, 0.4616, 0.9523], ["Ga", 0.2318, 0.0846, 0.9068], ["Ga", 0.947, 0.7558, 0.5645], ["O", 0.6961, 0.7423, 0.8992], ["Ga", 0.3699, 0.196, 0.571], ["Ga", 0.7475, 0.2611, 0.6309], ["Ga", 0.7566, 0.9527, 0.7224], ["O", 0.2746, 0.9943, 0.9513], ["O", 0.5418, 0.0352, 0.4594], ["O", 0.0566, 0.9735, 0.6206], ["O", 0.5331, 0.3727, 0.7574], ["Ga", 0.3987, 0.8948, 0.652], ["O", 0.864, 0.3771, 0.4302], ["O", 0.5994, 0.8165, 0.5301], ["O", 0.3371, 0.7587, 0.7928], ["O", 0.0558, 0.4734, 0.5595], ["O", 0.4398, 0.4336, 0.6771], ["O", 0.9269, 0.7623, 0.96], ["O", 0.3437, 0.2397, 0.6273], ["Ga", 0.0529, 0.9565, 0.7334], ["O", 0.4343, 0.0345, 0.7832], ["O", 0.2048, 0.8806, 0.7473], ["N", 0.7887, 0.4152, 0.6135], ["O", 0.5925, 0.4342, 0.4273], ["O", 0.4756, 0.0982, 0.541], ["O", 0.5759, 0.561, 0.5611], ["N", 0.9119, 0.0419, 0.7101], ["N", 0.2179, 0.6331, 0.7029], ["O", 0.9406, 0.6405, 0.754], ["Ga", 0.945, 0.0696, 0.6527], ["Ga", 0.1186, 0.8255, 0.6447], ["O", 0.7969, 0.2986, 0.6861], ["Ga", 0.3552, 0.371, 0.7639], ["O", 0.1203, 0.6347, 0.9856], ["O", 0.3171, 0.3062, 0.4562], ["O", 0.0469, 0.1655, 0.8189], ["Ga", 0.6451, 0.0296, 0.6374], ["O", 0.0649, 0.7219, 0.8235], ["O", 0.0079, 0.9271, 0.7918], ["O", 0.9879, 0.1263, 0.5469], ["Ga", 0.4204, 0.9866, 0.8393], ["Ga", 0.2045, 0.1244, 0.8018], ["Ga", 0.4932, 0.9305, 0.5538], ["O", 0.5479, 0.6684, 0.8458], ["O", 0.3736, 0.117, 0.8745], ["O", 0.1426, 0.1333, 0.4364], ["O", 0.4282, 0.2543, 0.9535], ["O", 0.7975, 0.4719, 0.5161], ["O", 0.2871, 0.2699, 0.8053], ["N", 0.698, 0.5645, 0.6997], ["Ga", 0.7182, 0.6182, 0.8492], ["Ga", 0.7506, 0.1839, 0.8523], ["O", 0.4503, 0.5467, 0.4819], ["O", 0.1806, 0.4677, 0.6276], ["O", 0.6302, 0.189, 0.8948], ["Ga", 0.5967, 0.0387, 0.9241], ["Ga", 0.5043, 0.7667, 0.8969], ["Ga", 0.9756, 0.0255, 0.8424], ["Ga", 0.4414, 0.6319, 0.8049], ["Ga", 0.919, 0.7771, 0.7917], ["Ga", 0.8069, 0.424, 0.8994], ["O", 0.3793, 0.8769, 0.4331], ["O", 0.7156, 0.0529, 0.5231], ["O", 0.4795, 0.7881, 0.9538], ["O", 0.5099, 0.9489, 0.6119], ["Ga", 0.0361, 0.5727, 0.8492], ["O", 0.7119, 0.5536, 0.7918], ["Ga", 0.6978, 0.3874, 0.4805], ["Ga", 0.0467, 0.6468, 0.7087], ["Ga", 0.1162, 0.2482, 0.716], ["O", 0.2395, 0.9759, 0.8308]]}, "definitions": "The barrier for holes is the channel's valence edge less the insulator's, and that for electrons is the insulator's conduction edge less the channel's. By our own rule, the glass's valence edge passes over one filled level for every 20 anions, which in oxides usually puts it 0.2 to 0.7 eV under the highest, and with nitrogen can put it further. Its conduction edge passes over up to as many empty levels that are spread over fewer than ten atoms.", "notes_on_the_results": {"why_null": "Most of this design's stacks have no gap, so charge can cross their interfaces and pin the line-up. The mean barriers are left null, as are those of each stack with no gap."}, "run_times": ["r²SCAN and HSE06 on the channel's crystal in our DFT code (8 atoms): 26 s on 16 vCPUs (Intel Xeon).", "melt, quench and vibrations of the glass with PET-MAD, 6 runs (124 atoms): 2,705 to 3,780 s each on 4 vCPUs (AMD EPYC).", "r²SCAN relaxation of the glass in our DFT code, 6 runs (124 atoms): 162 to 2,187 s each on 16 vCPUs (AMD EPYC, Intel Xeon).", "levels of the glass in our DFT code, once with HSE06 and twice with dielectric-dependent PBE0, 6 runs (124 atoms): 413 to 1,172 s each on 16 vCPUs (AMD EPYC, Intel Xeon).", "melt and quench of the insulator on the channel with PET-MAD, 10 runs (244 atoms): 578 to 1,293 s each on 16 vCPUs (AMD EPYC, Intel Xeon).", "r²SCAN relaxation of the stack in our DFT code, 10 runs (244 atoms): 137 to 355 s each on 16 vCPUs (AMD EPYC, Intel Xeon)."]}